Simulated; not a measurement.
{"material": "amorphous Si₅₆Mg₃₅K₉ oxide", "family": "silicate glasses and oxynitrides", "design": {"base": "Si", "second": "Mg", "second_percent": 35, "third": "K", "third_percent": 9, "fourth": null, "fourth_percent": 0, "nitrogen": 0}, "nominal_atomic_percent": {"K": 3.58, "Mg": 13.92, "O": 60.24, "Si": 22.27}, "method": "One cell of this glass, which learned potentials quenched from the melt and DFT then relaxed. One cell's values scatter about the glass's. Springs kept the hot anions from pairing. So fast a quench leaves more disorder than a real glass has, and the composition may really crystallise or unmix. VASP then calculated the cells in r²SCAN+rVV10 at one k-point, without spin. A cell counts as relaxed if no force is over 0.15 eV/Å. A learned potential proposes how the ions follow a strain or a field, and directions in which it slides are pinned. That can leave one cell's modulus a fifth too high. The moduli are Voigt's averages, an upper bound. Neighbours are counted within 1.32 times the cation's usual distance to its three nearest anions, and their means are over the cations. The mean bond length averages each kind of bond's median. The formation energy is from the elements' crystals and molecules, whose runs had their own cutoff and k-meshes, with no correction. The electrons' responses are plain r²SCAN's. The spectrum is of independent electrons on a finer mesh, with the empty bands raised by HSE06's shift. Tauc's line is fitted where α is 30,000 to 200,000 per cm, and no gap is given where it ends well below the cells' lowest transitions. The index is at 633 nm, from ε∞ in a finite field, with that spectrum's dispersion.", "check_against_measurements": {"summary": "Against measurements on dense films and bulk glasses of oxides and oxynitrides, this method's mean error, and its root-mean-square error in a change, were: density 1% low and 5% (45 cases); Young's modulus 18% low and 21% (29 cases); index 1% high and 3% (34 cases); dielectric constant κ 3% low and 37% (76 cases); Tauc gap 13% low and 23% (31 cases, and 1 with no value). Over amorphous materials of all sorts, they were 1% high and 2% for 50 bond lengths, and 1% high and 13% for 53 coordination numbers. No formation energy or thermal conductivity was compared.", "properties": {"density": {"bar": "met", "least_change_taken_as_resolved": "12%"}, "Young's modulus": {"bar": "missed, with an error in a change of 21% (23% among films), against a bar of 11% and 64% for predicting no change", "least_change_taken_as_resolved": "26%"}, "refractive index": {"bar": "missed, with an error in a change of 4.1% among films, against a bar of 3.5% and 19% for predicting no change", "least_change_taken_as_resolved": "7%"}, "dielectric constant κ": {"bar": "missed, with an error in a change of 37% (45% among films), against a bar of 15% and 90% for predicting no change", "least_change_taken_as_resolved": "57%"}, "Tauc gap": {"bar": "missed, with an error in a change of 23%, against a bar of 9% and 39% for predicting no change", "least_change_taken_as_resolved": "26%"}, "mean bond length": {"bar": "missed, with an error in a change of 2.7% among films, against a bar of 2% and 22% for predicting no change", "least_change_taken_as_resolved": "4%"}, "mean coordination number": {"bar": "missed, with an error in a change of 13% (15% among films), against a bar of 10% and 69% for predicting no change", "least_change_taken_as_resolved": "17%"}}}, "atoms_in_the_cell": {"K": 2, "Mg": 14, "O": 59, "Si": 22}, "density_g_per_cm3": 2.67, "youngs_modulus_gpa": 86.604, "mean_coordination": 4.526, "mean_bond_length_angstrom": 1.91, "formation_energy_ev_per_atom": -2.954, "static_dielectric_constant": 6.849, "refractive_index": 1.565, "tauc_gap_ev": 5.898, "bulk_modulus_gpa": 62.08, "shear_modulus_gpa": 34.164, "electronic_dielectric_constant": 2.418, "hse06_gap_between_levels_at_gamma_ev": 5.631, "failures": [], "structure_from_the_learned_potential": {"cubic_cell_side_angstrom": 10.751, "positions_angstrom": {"K": [[3.087, 4.274, 3.775], [1.664, 2.477, 0.058]], "Mg": [[10.593, 7.55, 8.734], [9.107, 9.568, 4.324], [6.196, 6.911, 5.424], [10.534, 2.77, 3.252], [10.137, 8.089, 1.047], [7.734, 0.847, 2.58], [1.984, 6.075, 0.191], [10.135, 0.122, 7.19], [6.989, 9.055, 0.403], [2.417, 8.761, 9.984], [2.577, 0.298, 7.76], [5.271, 2.041, 6.509], [2.988, 7.478, 7.048], [9.976, 4.999, 0.033]], "O": [[1.025, 4.872, 9.706], [3.478, 6.955, 2.902], [9.608, 3.168, 10.642], [3.292, 7.526, 0.418], [5.392, 6.18, 1.158], [7.425, 1.657, 0.198], [6.21, 8.569, 7.197], [8.208, 0.672, 4.468], [5.544, 3.828, 7.355], [4.825, 1.455, 10.604], [8.57, 4.489, 6.467], [5.602, 7.986, 4.01], [8.615, 7.757, 7.759], [7.17, 2.442, 6.32], [3.534, 0.99, 2.59], [0.873, 6.934, 2.799], [10.13, 9.511, 2.552], [2.281, 9.271, 2.571], [0.517, 3.946, 7.251], [9.518, 6.294, 1.567], [7.948, 8.318, 5.29], [6.678, 7.63, 9.573], [4.705, 2.204, 4.675], [5.97, 1.833, 2.262], [9.502, 1.389, 2.142], [1.074, 0.878, 2.594], [5.848, 3.793, 0.438], [7.766, 3.074, 8.723], [10.715, 9.741, 5.541], [1.168, 1.379, 7.195], [4.531, 6.22, 6.712], [8.282, 10.326, 7.079], [0.802, 7.681, 10.48], [5.682, 9.911, 9.597], [0.198, 10.725, 0.335], [5.216, 8.777, 1.626], [2.978, 4.411, 7.83], [2.235, 9.328, 6.989], [0.359, 4.37, 2.257], [10.705, 9.618, 8.675], [0.945, 2.86, 4.83], [7.07, 5.525, 8.066], [9.273, 0.916, 9.287], [1.344, 6.531, 7.711], [4.744, 5.393, 9.399], [6.994, 5.369, 4.606], [9.704, 5.598, 4.21], [9.727, 1.911, 6.299], [4.482, 0.938, 7.928], [8.69, 3.211, 4.248], [8.865, 9.273, 10.638], [9.143, 6.294, 9.632], [3.007, 10.611, 9.673], [3.283, 4.639, 0.752], [2.35, 10.648, 4.746], [3.995, 8.164, 8.636], [2.028, 8.017, 4.887], [7.373, 9.64, 2.37], [5.456, 10.558, 3.802]], "Si": [[4.528, 0.363, 9.447], [4.368, 7.361, 1.564], [8.575, 2.284, 9.877], [5.977, 9.18, 3.095], [4.899, 1.269, 3.435], [4.504, 5.033, 7.822], [7.828, 8.864, 6.784], [7.874, 6.7, 8.788], [2.15, 7.792, 3.282], [5.985, 2.233, 0.644], [5.538, 8.493, 8.686], [1.532, 9.47, 5.563], [4.748, 4.982, 0.226], [7.3, 3.941, 7.415], [10.437, 5.744, 2.763], [10.51, 0.177, 1.897], [8.394, 1.979, 5.364], [8.425, 4.786, 4.86], [9.892, 10.275, 9.893], [1.433, 4.951, 8.134], [2.346, 0.054, 3.146], [0.518, 2.595, 6.338]]}}, "structure_relaxed_by_dft": {"cubic_cell_side_angstrom": 10.719, "positions_angstrom": {"K": [[3.05, 4.243, 3.726], [1.684, 2.47, 0.056]], "Mg": [[10.565, 7.515, 8.696], [9.075, 9.527, 4.294], [6.158, 6.881, 5.414], [10.512, 2.75, 3.229], [10.101, 8.053, 1.044], [7.717, 0.839, 2.563], [1.992, 6.051, 0.204], [10.1, 0.124, 7.171], [6.964, 9.035, 0.406], [2.397, 8.732, 9.962], [2.56, 0.291, 7.764], [5.242, 2.034, 6.49], [2.981, 7.464, 7.013], [9.953, 4.982, 0.024]], "O": [[1.03, 4.861, 9.688], [3.459, 6.922, 2.894], [9.609, 3.149, 10.602], [3.288, 7.505, 0.419], [5.409, 6.187, 1.161], [7.417, 1.638, 0.196], [6.178, 8.549, 7.182], [8.189, 0.656, 4.447], [5.526, 3.809, 7.345], [4.812, 1.476, 10.575], [8.552, 4.479, 6.451], [5.554, 7.952, 3.999], [8.579, 7.745, 7.732], [7.142, 2.434, 6.3], [3.539, 0.983, 2.567], [0.856, 6.921, 2.788], [10.11, 9.476, 2.54], [2.274, 9.247, 2.55], [0.508, 3.934, 7.235], [9.475, 6.267, 1.56], [7.906, 8.294, 5.265], [6.652, 7.608, 9.554], [4.678, 2.223, 4.659], [5.964, 1.829, 2.257], [9.471, 1.385, 2.117], [1.073, 0.891, 2.584], [5.869, 3.8, 0.439], [7.743, 3.061, 8.703], [10.671, 9.723, 5.516], [1.157, 1.364, 7.184], [4.524, 6.209, 6.693], [8.241, 10.317, 7.058], [0.792, 7.642, 10.454], [5.664, 9.886, 9.585], [0.216, 10.684, 0.323], [5.192, 8.781, 1.63], [2.974, 4.389, 7.812], [2.221, 9.304, 6.977], [0.37, 4.355, 2.247], [10.681, 9.573, 8.635], [0.941, 2.844, 4.813], [7.039, 5.514, 8.03], [9.256, 0.903, 9.242], [1.345, 6.511, 7.68], [4.738, 5.394, 9.378], [6.958, 5.343, 4.596], [9.676, 5.586, 4.204], [9.693, 1.905, 6.288], [4.467, 0.929, 7.907], [8.665, 3.197, 4.23], [8.836, 9.241, 10.607], [9.118, 6.272, 9.597], [2.991, 10.583, 9.672], [3.298, 4.627, 0.774], [2.349, 10.622, 4.731], [3.964, 8.142, 8.616], [2.013, 7.997, 4.873], [7.363, 9.598, 2.378], [5.455, 10.539, 3.822]], "Si": [[4.511, 0.369, 9.433], [4.364, 7.352, 1.573], [8.564, 2.268, 9.844], [5.959, 9.156, 3.106], [4.891, 1.274, 3.43], [4.498, 5.021, 7.805], [7.788, 8.852, 6.758], [7.844, 6.685, 8.761], [2.138, 7.771, 3.267], [5.984, 2.238, 0.644], [5.509, 8.469, 8.672], [1.52, 9.449, 5.549], [4.761, 4.983, 0.236], [7.277, 3.923, 7.39], [10.403, 5.724, 2.754], [10.485, 0.176, 1.881], [8.367, 1.964, 5.346], [8.397, 4.768, 4.844], [9.871, 10.233, 9.855], [1.433, 4.933, 8.112], [2.344, 0.06, 3.13], [0.513, 2.583, 6.324]]}}, "run_times": ["melt and quench on the learned potential PET-MAD-S 1.6 (with VASP's single points, to correct its pressure), 6 runs (97 to 103 atoms): 6,988 to 8,361 s each on 4 vCPUs (AMD EPYC).", "r²SCAN+rVV10 relaxation in VASP, 6 runs (97 to 103 atoms): 203 to 1,307 s each on 16 vCPUs (AMD EPYC, Intel Xeon).", "r²SCAN response to a field in VASP, 4 runs (97 to 103 atoms): 644 to 1,363 s each on 16 vCPUs (AMD EPYC, Intel Xeon).", "r²SCAN response to a field in VASP (again, by damped steps, as the Born charges had missed their sum rule), 2 runs (100 atoms): 1,766 to 3,123 s each on 16 vCPUs (AMD EPYC, Intel Xeon).", "r²SCAN+rVV10 force constants in VASP, 4 runs (97 to 103 atoms): 471 to 812 s each on 16 vCPUs (AMD EPYC, Intel Xeon).", "r²SCAN+rVV10 elastic constants in VASP, 6 runs (97 to 103 atoms): 648 to 3,779 s each on 16 vCPUs (AMD EPYC, Intel Xeon).", "HSE06 levels in VASP, 4 runs (97 to 103 atoms): 81 to 211 s each on 16 vCPUs (AMD EPYC, Intel Xeon).", "r²SCAN optical spectrum in VASP, 4 runs (97 to 103 atoms): 401 to 649 s each on 16 vCPUs (AMD EPYC, Intel Xeon)."]}